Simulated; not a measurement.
{"formula": "ZnCoSnF6", "space_group": "P312", "property": "relaxed structure and formation energy", "method": {"name": "r²SCAN+U (U = 2.3 eV on Co)", "program": "dft", "known_error": "On oxides and halides with a U in our tests, it missed measured formation enthalpies by 0.03 eV per atom and volumes by 1% on average. Its competing phases and elements may have used any of our builds. Put on one zero, their energies agreed within 0.13 meV per atom in nine of ten, but about one magnetic run in fifty ended in another state."}, "notes": ["A learned potential took the relaxation's first steps, and DFT finished it. No distortion of lower symmetry was looked for, except any that an order of spins or orbitals brings, so the crystal may be unstable against one.", "The values with spin–orbit coupling rest on a further run, with no atom moved and the spins started along c. All the others leave it out.", "The hull is built from a list of measured and predicted phases of these elements, in the same method. Most of those were relaxed by a learned potential and then loosely by DFT, which in a few left the potential's cell as it was.", "The energies of the metals with a U, and of O₂, F₂ and Cl₂, each have a shift that is fitted to measured formation enthalpies.", "In our tests on fluorides of Cr and Co, the method favoured the metal's higher valence by about 0.2 eV per metal atom, which bears on the energy above the hull.", "Through its 6 F, Zn shares edges with 3 Co, and corners with 6 Sn. Through its 6 F, Co shares edges with 3 Zn, and corners with 6 Sn. Through its 6 F, Sn shares corners with 6 Zn and 6 Co.", "The formation energy is relative to hcp Zn, Co's fitted energy, grey Sn and F₂'s fitted energy.", "Our list of phases has no other structure of this formula, so none was compared.", "Its gap is called direct or indirect in the zone of the magnetic cell, which is twice as large as the crystal's primitive cell and folds its bands.", "In our tests on five chlorides and bromides, the gap in r²SCAN with a U was up to 1.5 eV too narrow. We have tested no fluoride, whose gap may be several eV too narrow.", "r²SCAN+U can choose the wrong magnetic order, or give one to a crystal that really has none."], "caution": "Some of these results are doubtful; see the notes after them.", "structure": {"cell": {"a": 5.366, "c": 5.081}, "sites": [["Zn", "1a", 0, 0, 0], ["Co", "1c", "1/3", "2/3", 0], ["Sn", "1f", "2/3", "1/3", 0.5], ["F", "6l", 0.0252, 0.3317, 0.7851]], "relaxed_in": "r²SCAN+U (U = 2.3 eV on Co)", "before_relaxation": {"source": "a calculated one from the Alexandria database", "space_group": "P312", "cell": {"a": 5.443, "c": 5.131}, "sites": [["Zn", "1a", 0, 0, 0], ["Co", "1c", "1/3", "2/3", 0], ["Sn", "1f", "2/3", "1/3", 0.5], ["F", "6l", 0.0261, 0.3342, 0.7841]]}}, "values": {"formation_energy_eV_per_atom": -2.407, "energy_above_hull_meV_per_atom": 56, "band_gap_eV": 3.46, "gap_is_direct": false, "least_direct_gap_eV": 3.52, "density_g_per_cm3": 4.68, "volume_Å3_per_atom": 14.08, "magnetic_order": "antiferromagnetic", "kind_of_order_is_decided_in_this_method": false, "net_moment_μB_per_formula_unit": 0.0, "formation_energy_with_spin_orbit_eV_per_atom": -2.403, "band_gap_with_spin_orbit_eV": 3.44, "dimensions_of_bonding": 3, "is_polar": false, "nearest_neighbours_Å": {"Zn–F": 2.03, "Co–F": 2.05, "Sn–F": 2.41}, "neighbours": {"Zn": "6 F at 2.03 Å [ZnF₆ octahedron, angles 81 to 94°]", "Co": "6 F at 2.05 Å [CoF₆ octahedron, angles 81 to 94°]", "Sn": "6 F at 2.41 Å [SnF₆ octahedron]", "F": "1 Zn at 2.03 Å, 1 Co at 2.05 Å (Zn–F–Co 99°) and 1 Sn at 2.41 Å"}, "shortest_distances_of_other_pairs_Å": {"Zn–Co": 3.1}, "lowest_mixture_of_other_formulas": [{"formula": "CoF2", "space_group": "P4_2/mnm", "share_of_atoms": 0.333, "formation_energy_eV_per_atom": -2.363, "structure_is_from": "the Materials Project"}, {"formula": "ZnF2", "space_group": "P4_2/mnm", "share_of_atoms": 0.333, "formation_energy_eV_per_atom": -2.605, "structure_is_from": "the Materials Project"}, {"formula": "SnF2", "space_group": "Pbcn", "share_of_atoms": 0.333, "formation_energy_eV_per_atom": -2.42, "structure_is_from": "our own calculations"}], "energy_above_that_mixture_meV_per_atom": 56}, "notes_on_the_results": {"notes": ["The lowest orders that were compared lie within 1 meV per magnetic atom of each other, so in this method the crystal would order only below about 10 K, if at all, unless other pairs of spins couple more strongly.", "The SnF₂ in the mixture lies 4 meV per atom below a measured form, which is in space group C2/c (COD 1523455).", "The magnetic order is undecided, since the lowest states are too close to rank with confidence.", "The gap depends on the order: in r²SCAN+U and on the same k-points, another state, with a net moment of 3.0 μB per formula unit, has a gap that is 0.09 eV narrower.", "Occupations of the d shells' natural orbitals, out of 1 for each spin, with U = 2.3 eV on Co: Co, majority 1.00 × 5 and minority 1.00 × 2, 0.09 × 2, 0.03.", "The electrons with a U may settle in several states, and this is the lowest that a search found in this cell."]}, "run_times": {"relaxation_and_ground_state": ["The learned potential PET-OMat, first guess at the structure, which DFT may not use (9 atoms): 7 s on 4 vCPUs (AMD EPYC).", "r²SCAN+U single point, 12 runs: from 8 s (9 atoms, 81 k-points, light settings) to 24 s (18 atoms, 48 k-points, spin-polarised, light settings) on 4 vCPUs (AMD EPYC), summing to 2.9 min.", "r²SCAN+U single point (36 atoms, 48 k-points, spin-polarised, light settings): 28 s on 16 vCPUs (AMD EPYC).", "r²SCAN+U search for the lowest filling of the orbitals, 2 runs (spin-polarised, light settings): 9 s (18 atoms, 12 k-points) and 20 s (9 atoms, 3×3×3 k-mesh) on 4 vCPUs (AMD EPYC).", "r²SCAN+U relaxation (9 atoms, 81 k-points, spin-polarised, 7 steps): 26 s on 4 vCPUs (AMD EPYC).", "r²SCAN+U relaxation, 3 runs (spin-polarised, 2 steps): from 11 s (9 atoms, 392 k-points) to 29 s (18 atoms, 192 k-points) on 16 vCPUs (AMD EPYC), summing to 53 s.", "r²SCAN+U single point (9 atoms, 96 k-points, spin-polarised): 25 s on 4 vCPUs (AMD EPYC).", "r²SCAN+U single point with band energies, 3 runs (18 atoms, 192 k-points, spin-polarised): from 27 s (bands at 10 k-points) to 53 s (bands at 109 k-points) on 16 vCPUs (AMD EPYC), summing to 1.8 min.", "r²SCAN+U single point with band energies (18 atoms, 24 k-points, bands at 12 k-points, spin-polarised): 22 s on 4 vCPUs (AMD EPYC).", "r²SCAN+U+SOC single point with band energies (18 atoms, 24 k-points, bands at 12 k-points): 85 s on 16 vCPUs (AMD EPYC).", "Together these used 92 vCPU-minutes."]}}